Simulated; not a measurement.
{"formula": "K7Nb(SO4)6", "space_group": "R-3", "property": "refractive index and optical absorption", "method": {"name": "r²SCAN by independent particles, moved to HSE06's gap, without excitons, local fields, phonons or spin–orbit coupling", "program": "dft", "known_error": "In our tests on 54 crystals with direct gaps over 1.2 eV, it missed the refractive index measured below the gap by 3% on average, while Abbe numbers were about a quarter too high, and absorption near the edge was often only half the measured."}, "notes": ["The onsets share the error of HSE06's gap. In our tests on 35 oxides of early transition metals to which it gave over 4 eV, HSE06's gap was always wider than the measured one, mostly an edge of absorption, by 1.0 eV on average.", "Coordinates of k are in the reciprocal axes of the conventional cell.", "The remaining notes are on the crystal's structure and ground state.", "In a wide-gap oxide of Ti, V, Nb, Ta, Mo or W, the gap in r²SCAN is typically 0 to 15% below the measured edge of absorption, by our tests."], "values": {"refractive_index_at_long_wavelengths": 1.58, "electronic_permittivity": 2.51, "refractive_index_at_589_nm": 1.61, "birefringence_at_long_wavelengths": 0.004, "birefringence_at_589_nm": 0.006, "abbe_number": 33, "onset_of_direct_absorption_at_1_per_μm_eV": 4.51, "onset_above_band_gap_eV": 0.01, "onset_of_direct_absorption_at_10_per_μm_eV": 4.82, "direct_absorption_at_589_nm_per_μm": 0, "efficiency_of_an_ideal_solar_cell_0.5_μm_thick_by_direct_absorption_percent": 0.0}, "structure": {"cell": {"a": 15.263, "c": 9.234}, "sites": [["K", "3a", 0, 0, 0], ["K", "18f", 0.0497, 0.447, 0.7814], ["Nb", "3b", 0, 0, 0.5], ["S", "18f", 0.0333, 0.1914, 0.7249], ["O", "18f", -0.0042, 0.7385, 0.3347], ["O", "18f", 0.0114, 0.8473, 0.1325], ["O", "18f", 0.0149, 0.9026, 0.3775], ["O", "18f", 0.0887, 0.8579, 0.7235]], "relaxed_in": "r²SCAN", "starting_structure": "a measured one from the Crystallography Open Database"}, "ground_state": {"method": "r²SCAN", "program": "dft", "energy_above_hull_meV_per_atom": 0, "magnetic_order": "none"}, "notes_on_the_results": {"notes": ["Every transition is moved up by 1.09 eV, which makes the least direct gap 4.51 eV, as in HSE06. That is also its band gap, to within 0.02 eV.", "The transition across r²SCAN's least direct gap, at the zone-boundary point k = (0.5, 0.5, 0), is weak: its Kane energy 2|p|²/m is 0.01 eV, as a mean over polarisations (0.02 across c and 0.00 along c). Several states lie at each end, and the Kane energy is summed over those at one end. No transition at that point up to 3.0 eV higher has a mean Kane energy of 1 eV.", "Some polarisation reaches 1 per μm at 4.51 eV, and at 4.78 eV all of them do, a spread of 0.27 eV. By axis, it is first reached at 4.51 eV across c and 4.77 eV along c. In between, the strongest absorption falls back to 0.00 per μm, at 4.70 eV.", "Up to 12 eV, the mean ε₂, smoothed, has 7 peaks, of which the lowest in energy and the most prominent are 3.0 at 5.0 eV, 0.95 at 8.1 eV, 2.2 at 9.8 eV and 2.4 at 10.8 eV."]}, "run_times": {"this_property": ["HSE06 single point (38 atoms, 2×2×2 k-mesh): 17 s on 16 vCPUs (AMD EPYC).", "r²SCAN single point with independent-particle optics (38 atoms, 3×3×3 k-mesh, 131 empty bands): 33 min on 4 vCPUs (AMD EPYC).", "r²SCAN single point with independent-particle optics (38 atoms, 3×3×3 k-mesh, 1 k-point for the optics, 68 empty bands): 15 s on 16 vCPUs (AMD EPYC).", "Together these used 2.4 vCPU-hours."]}}